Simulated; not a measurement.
{"formula": "Cs2CdGe3Se8", "space_group": "P2_12_12_1", "property": "relaxed structure and ground state", "method": {"name": "optB88-vdW", "program": "VASP 6.6.1", "in_general": "The crystal is relaxed with density functional theory in VASP, a plane-wave PAW code, using optB88-vdW, a nonlocal van der Waals functional, with spin. DFT starts from a learned potential's guess (PET-MAD or PET-OMat) where that lies near the starting structure, and from the starting structure too where the guess goes far. A few collinear magnetic orders are tried wherever a moment survives, and the relaxation keeps the starting symmetry unless such an order lowers it. All this is at 0 K, for perfectly ordered crystals, without zero-point energy, spin–orbit coupling or a Hubbard U. VASP gives the energies, forces and stresses, and our own optimiser moves the atoms and the cell, with the stress corrected for the finite cutoff."}, "values": {"volume_Å3_per_atom": 31.48, "density_g_per_cm3": 4.63, "formation_energy_eV_per_atom": -0.648, "band_gap_eV": 1.21, "least_direct_gap_eV": 1.25, "magnetic_order": "none"}, "structure": {"cell": {"a": 7.757, "b": 12.576, "c": 18.067}, "sites": [["Cs", "4a", 0.2314, 0.1868, 0.3456], ["Cs", "4a", 0.2444, 0.1168, 0.9502], ["Cd", "4a", 0.0164, 0.0016, 0.6531], ["Ge", "4a", 0.0157, 0.5278, 0.3456], ["Ge", "4a", 0.2377, 0.5536, 0.6752], ["Ge", "4a", 0.2411, 0.5662, 0.0172], ["Se", "4a", 0.0098, 0.9107, 0.2637], ["Se", "4a", -0.0025, 0.3975, 0.4475], ["Se", "4a", 0.0097, 0.1292, 0.7718], ["Se", "4a", 0.0177, 0.1301, 0.5343], ["Se", "4a", 0.2193, 0.3652, 0.6419], ["Se", "4a", 0.2277, 0.1399, 0.1502], ["Se", "4a", 0.2319, 0.3776, 0.0493], ["Se", "4a", 0.2407, 0.362, 0.8403]], "relaxed_in": "optB88-vdW", "starting_structure": "a measured one from the Crystallography Open Database", "before_relaxation": {"space_group": "P2_12_12_1", "cell": {"a": 7.705, "b": 12.682, "c": 17.821}, "sites": [["Cs", "4a", 0.2319, 0.1877, 0.3469], ["Cs", "4a", 0.2455, 0.1227, 0.9483], ["Cd", "4a", 0.0206, 0.0009, 0.6529], ["Ge", "4a", 0.0205, 0.527, 0.3455], ["Ge", "4a", 0.2355, 0.5508, 0.6759], ["Ge", "4a", 0.2397, 0.5618, 0.0166], ["Se", "4a", 0.002, 0.9136, 0.2626], ["Se", "4a", 0.0029, 0.4026, 0.4477], ["Se", "4a", 0.0079, 0.1244, 0.7716], ["Se", "4a", 0.0149, 0.1254, 0.5337], ["Se", "4a", 0.2187, 0.3691, 0.6398], ["Se", "4a", 0.2219, 0.1349, 0.1502], ["Se", "4a", 0.2316, 0.3803, 0.0514], ["Se", "4a", 0.2381, 0.3667, 0.8421]]}}, "measured": ["Measured at an unlisted temperature: a = 7.705 Å, b = 12.682 Å and c = 17.821 Å (Morris et al., Chemistry of Materials, 2013; COD 4001810). The relaxed volume is 1.2% larger. In the measured cell, the relaxed fractional coordinates put every atom within 0.09 Å of its measured place."], "notes_on_the_results": {"notes": ["Relaxed Cs₂CdGe₃Se₈: space group P2_12_12_1, 56 atoms in the primitive cell, 31.48 Å³ per atom, 4.63 g/cm³", "Neighbours: Cs1 has 10 Se at 3.58 to 4.40 Å, 1 Cs at 4.26 Å and 5 Ge at 4.39 to 4.68 Å [1 more Se at 4.65 Å]. Cs2 has 9 Se at 3.63 to 3.98 Å. Cd has 4 Se at 2.66 to 2.69 Å [CdSe₄ tetrahedron, angles 97 to 116°]. Ge1, Ge2 and Ge3 have 4 Se at 2.34 to 2.47 Å [GeSe₄ tetrahedron, angles 97 to 118°]. Se1 and Se7 have 2 Ge at 2.42 to 2.47 Å (83 to 101° apart) and 3 Cs at 3.74 to 4.15 Å. Se2 has 2 Ge at 2.43 and 2.47 Å (102° apart) and 3 Cs (1 at 3.70, 1 at 3.81 and 1 at 4.40 Å). Se3 and Se6 have 1 Ge at 2.35 to 2.36 Å, 1 Cd at 2.67 to 2.68 Å (Ge–Se–Cd 96 to 101°) and 2 Cs at 3.58 to 3.81 Å. Se4 has 1 Ge at 2.35 Å, 1 Cd at 2.69 Å (Ge–Se–Cd 96°) and 3 Cs (1 at 3.86, 1 at 3.87 and 1 at 3.92 Å). Se5 has 2 Ge at 2.43 and 2.45 Å (83° apart) and 2 Cs at 3.85 and 4.03 Å. Se8 has 1 Ge at 2.34 Å, 1 Cd at 2.66 Å (Ge–Se–Cd 102°) and 1 Cs at 3.67 Å. The shortest Ge–Ge distance is 3.23 Å and Cd–Ge 3.73 Å.", "Formation energy: −0.648 eV per atom, from bcc Cs (space group Im-3m), hcp Cd (space group P6_3/mmc), Ge (space group Fd-3m) and trigonal Se (space group P3_121).", "Magnetism: no moments survive from a start with parallel spins.", "Band gap (optB88-vdW): 1.21 eV, indirect, from a point near k = (0, 0.33, 0) to Γ. At their nearest, the two edges' k-points lie 0.17 Å⁻¹ apart. The least direct gap is 1.25 eV, at Γ. Here k is in the reciprocal axes of the conventional cell."]}, "run_times": {"this_calculation": ["The learned potential PET-MAD, first guess at the structure, which DFT may not use (56 atoms): 22 s on 4 vCPUs (AMD EPYC).", "VASP, optB88-vdW single point, 2 runs (56 atoms): 12 min (4 k-points, spin-polarised, light settings) and 17 min (12 k-points) on 32 vCPUs.", "The learned potential PET-OMat, finite-difference Hessian to precondition DFT's relaxation (56 atoms): 18 s on 4 vCPUs (AMD EPYC).", "VASP, optB88-vdW relaxation (56 atoms, 4 k-points, 6 steps): 36 min on 32 vCPUs (Intel Xeon).", "VASP, optB88-vdW single point with band energies (56 atoms, 6 k-points, bands at 39 k-points): 50 min on 32 vCPUs (AMD EPYC).", "Together these used 61 vCPU-hours."]}}